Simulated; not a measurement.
{"conductor": "Rh (fcc)", "boundary": "Σ9 (114)[1-10] symmetric tilt boundary", "disorientation_deg": 38.9, "guest": "Cl", "series": ["The resistance that guests add to the Σ9 (114)[1-10] symmetric tilt boundary of Rh (fcc)", "The resistance that Cl adds to conductors' grain boundaries"], "method": "Landauer transmission at zero bias between two semi-infinite perfect crystals, from plane-wave PAW DFT in our DFT code, in r²SCAN, PBEsol and LAK (the meta-GGA of Lebeda, Aschebrock and Kümmel), all on one structure. The junction's potential comes from a slab of 119 atoms, with about 15 Å or more of each crystal, k-points that span 38 Å or more, a Gaussian smearing of 0.1 eV and no search for lower electronic states. Each crystal's potential comes from a bulk run of its own. The plane waves fade out smoothly around 450 eV in r²SCAN, 390 eV in PBEsol and 570 eV in LAK. The conductance per area, G, is averaged over the electrons' energies at 300 K, with the atoms at rest, and is summed over 481 inequivalent k-points in r²SCAN, which the program refined. With G₁ and G₂ the perfect crystals' ballistic conductances, the specific resistance is 1/G − (1/G₁ + 1/G₂)/2, a formula that takes the arriving electrons' directions to be randomised. 1 fΩ m² is 10⁻¹⁵ Ω m². Those sizes and methods are of the cell with 3.26 guests per nm². The clean boundary has the same cutoffs, in its own repeat.", "structure_found_by": "The clean boundary is flat, ordered and at 0 K. 1,774 trials on interatomic potentials, ranked by the learned potential PET-MAD, proposed its forms. r²SCAN relaxed the best in a periodic bicrystal, whose boundaries are about 12 Å apart, and this is the lowest that ended soundly, or the simplest that ties with it. It was then set between two perfect crystals at r²SCAN's lattice, which were held at the offset of that bicrystal's grains, and r²SCAN relaxed the 24 Å between them again, in a slab with about 7 Å or more of each. At 0.82 guests per nm², a learned potential proposed the guest's sites, r²SCAN relaxed 8 of them, and the lowest sound one was taken. Each denser cell starts from that site in a smaller repeat, with no new search, so it needn't be the lowest form at its coverage, and whether it would form wasn't calculated. Every cell was relaxed as a bicrystal with guests at one of its two boundaries, whose grains could part and slide, and then between perfect crystals as the clean one was. The guests are an ordered array, and not a random one. The dilute guest had no moment over 0.1 μB, so no cell has spin.", "tests": "On 15 ordered grain boundaries in 11 conductors, 25 Å of each crystal in the slab changed the resistance by at most 0.5%. Relaxing a region about 10 Å thicker around each of those boundaries changed its resistance by at most 2%. As a second code, SIESTA with TBtrans repeated 200 of our smaller ordered boundaries in PBEsol, on the same structures and by the same formula. Of those, 95 had a guest, and 183 were drawn at random. It gave no result on 2 more. Our DFT code's whole resistance differed from SIESTA's by a median 1.3%, and by at most 20%. In seven null tests, in which the guest was the host's own atom in a shaken supercell, the resistance came within 1.5% of the clean boundary's, and our margin for a real change is twice that. Without the refined run, what the guests add in the main method moved by a median 0.2% of the clean boundary's resistance, and by at most 3%, in 51 cells of 19 cases. A null test at copper's coherent twin was then 3.6% off, so without that run the margin is 7% at a boundary that reflects under a tenth.", "lab_check": "We found no usable measurement of what a known amount of an impurity adds to a boundary's resistance. On elemental metals' clean boundaries this method missed its lab check, as in earlier studies, since real polycrystals resisted up to several times as much.", "the_dilute_site": {"about": "In r²SCAN, PBEsol and RPBE, on r²SCAN's structures, scaled to each method's lattice, at a fixed length and at 0 K. A negative energy favours the boundary over the guest's lowest site in the bulk. In 20 tests, twice the area moved such an energy by about 0.04 eV on average (3 to 6% of the mean size), and by 0.2 eV at most. The lab check above isn't of these energies.", "sort": "in place of Rh", "distance_from_the_boundary's_plane_A": 2.62, "segregation_energy_eV": {"r²SCAN": -0.97, "PBEsol": -0.83, "RPBE": -0.87}}, "by_coverage": [{"guests_per_nm2": 0.82, "guests'_spacing_along_their_rows_and_between_those_A": [10.7, 11.3], "doubts": ["Some of these results are doubtful; see the notes after them."], "results": {"r²SCAN": {"specific_resistance_fOhm_m2": 0.468, "conductance_per_fOhm_m2": 1.125, "perfect_crystal's_ballistic_conductance_per_fOhm_m2": 2.37, "percent_of_channels_reflected": 52.6, "program's_estimate_of_the_k_sum's_error_in_the_conductance_percent": 0.8}, "PBEsol": {"specific_resistance_fOhm_m2": 0.477, "conductance_per_fOhm_m2": 1.109, "perfect_crystal's_ballistic_conductance_per_fOhm_m2": 2.36, "percent_of_channels_reflected": 52.9, "program's_estimate_of_the_k_sum's_error_in_the_conductance_percent": 0.8}, "LAK": {"specific_resistance_fOhm_m2": 0.457, "conductance_per_fOhm_m2": 1.142, "perfect_crystal's_ballistic_conductance_per_fOhm_m2": 2.39, "percent_of_channels_reflected": 52.2, "program's_estimate_of_the_k_sum's_error_in_the_conductance_percent": 0.9}}, "clean_boundary's_specific_resistance_fOhm_m2": {"r²SCAN": 0.41, "PBEsol": 0.419, "LAK": 0.399}, "added_resistance_fOhm_m2": {"r²SCAN": 0.058, "PBEsol": 0.058, "LAK": 0.058}, "added_as_percent_of_the_clean": {"r²SCAN": 14, "PBEsol": 14, "LAK": 15}, "agreement": "All 3 methods with a value have it raise the resistance, by 14% to 15%.", "in_r²SCAN": {"guest's_neighbours_within_1.25_times_its_shortest_bonds_A": {"Rh": [2.36, 2.38, 2.39, 2.8, 2.92, 2.93, 2.94]}, "widening_over_the_clean_boundary_A": 0.05, "grains'_slide_from_the_start_A": 0.02, "largest_change_in_a_distance_under_3.5_A_from_the_start_A": 0.03, "guest's_Bader_charge_e": -0.4}, "notes_on_the_results": {"doubts": ["In r²SCAN and PBEsol and LAK this cell or the clean one lacks the second, refined self-consistent run, so their difference is less sure."]}}, {"guests_per_nm2": 3.26, "guests'_spacing_along_their_rows_and_between_those_A": [2.7, 11.4], "doubts": ["Some of these results are doubtful; see the notes after them."], "results": {"r²SCAN": {"specific_resistance_fOhm_m2": 0.522, "conductance_per_fOhm_m2": 1.059, "perfect_crystal's_ballistic_conductance_per_fOhm_m2": 2.37, "percent_of_channels_reflected": 55.3, "program's_estimate_of_the_k_sum's_error_in_the_conductance_percent": 0.9}, "PBEsol": {"specific_resistance_fOhm_m2": 0.529, "conductance_per_fOhm_m2": 1.048, "perfect_crystal's_ballistic_conductance_per_fOhm_m2": 2.36, "percent_of_channels_reflected": 55.5, "program's_estimate_of_the_k_sum's_error_in_the_conductance_percent": 0.8}, "LAK": {"specific_resistance_fOhm_m2": 0.514, "conductance_per_fOhm_m2": 1.073, "perfect_crystal's_ballistic_conductance_per_fOhm_m2": 2.39, "percent_of_channels_reflected": 55.1, "program's_estimate_of_the_k_sum's_error_in_the_conductance_percent": 0.9}}, "clean_boundary's_specific_resistance_fOhm_m2": {"r²SCAN": 0.41, "PBEsol": 0.419, "LAK": 0.399}, "added_resistance_fOhm_m2": {"r²SCAN": 0.112, "PBEsol": 0.11, "LAK": 0.115}, "added_as_percent_of_the_clean": {"r²SCAN": 27, "PBEsol": 26, "LAK": 29}, "agreement": "All 3 methods with a value have it raise the resistance, by 26% to 29%.", "in_r²SCAN": {"guest's_neighbours_within_1.25_times_its_shortest_bonds_A": {"Rh": [2.41, 2.42, 2.61, 2.83], "Cl": [2.69, 2.69]}, "widening_over_the_clean_boundary_A": 0.08, "grains'_slide_from_the_start_A": 0.02, "largest_change_in_a_distance_under_3.5_A_from_the_start_A": 0.75, "guest's_Bader_charge_e": -0.38}, "notes_on_the_results": {"doubts": ["From its start at the searched site the grains slid by 0.0 Å, and neighbours' distances changed by up to 0.8 Å. So the boundary has changed its form, and the added resistance includes that.", "In r²SCAN and PBEsol and LAK this cell or the clean one lacks the second, refined self-consistent run, so their difference is less sure.", "An atom moved by 0.2 Å in the last relaxation, so this form differs from the bicrystal's."]}}], "the_boundary": {"about": "In r²SCAN, for the clean boundary in the periodic bicrystal. A bond joins atoms within 3.24 Å. An atom is disturbed if its neighbours lie, as a root mean square, over a tenth of the shortest bond from their places in either grain.", "lattice_constants_A": [3.801, 3.801, 3.801], "energy_J_m2": 1.258, "excess_volume_A3_per_A2": 0.16, "repeat's_area_A2": 30.6, "the_boundary's_plane_is": "a glide plane", "disturbed_atoms_per_nm2": 45.7, "net_bonds_missing_per_nm2": 6.5, "shortest_distances_A": {"bicrystal": {"Rh–Rh": 2.57}, "bulk": {"Rh–Rh": 2.69}}}, "structure_at_3.26_guests_per_nm2": {"guest's_place_among_the_atoms_between_counted_from_0": 21, "repeat_in_the_plane_A": [[2.6874, 0.0, 0.0], [0.0, 11.4019, 0.0]], "lower_crystal": {"fills_the_heights_below_A": 0.514, "vectors_A": [[-2.6874, 0.0, 0.0], [0.0, -11.4019, 0.0], [1.3437, -4.4341, 0.4479]], "atoms_A": [["Rh", 2.033, 2.849, 6.113]]}, "atoms_between_A": [["Rh", 2.033, 10.454, 0.748], ["Rh", 0.689, 6.011, 1.18], ["Rh", 2.033, 1.584, 1.641], ["Rh", 0.689, 8.551, 2.075], ["Rh", 2.033, 4.109, 2.524], ["Rh", 0.689, 11.094, 2.99], ["Rh", 2.033, 6.64, 3.403], ["Rh", 0.689, 2.218, 3.896], ["Rh", 2.033, 9.188, 4.313], ["Rh", 0.689, 4.731, 4.759], ["Rh", 2.033, 0.329, 5.239], ["Rh", 0.689, 7.271, 5.616], ["Rh", 2.033, 2.836, 6.154], ["Rh", 0.689, 9.825, 6.541], ["Rh", 2.033, 5.37, 6.969], ["Rh", 0.689, 0.897, 7.516], ["Rh", 2.033, 7.916, 7.819], ["Rh", 0.689, 3.514, 8.409], ["Rh", 2.033, 10.362, 8.813], ["Rh", 0.689, 6.052, 9.118], ["Rh", 0.689, 8.468, 10.052], ["Cl", 0.689, 1.58, 9.842], ["Rh", 2.033, 4.402, 10.628], ["Rh", 0.689, 10.755, 11.201], ["Rh", 0.689, 6.453, 11.676], ["Rh", 0.689, 2.952, 12.314], ["Rh", 2.033, 8.579, 12.368], ["Rh", 2.033, 0.764, 12.927], ["Rh", 2.033, 5.166, 13.469], ["Rh", 0.689, 10.074, 14.017], ["Rh", 0.689, 7.33, 14.584], ["Rh", 2.033, 2.837, 14.57], ["Rh", 2.033, 0.392, 15.47], ["Rh", 0.689, 4.811, 15.76], ["Rh", 2.033, 9.18, 16.149], ["Rh", 0.689, 2.278, 16.755], ["Rh", 2.033, 6.706, 17.012], ["Rh", 0.689, 11.092, 17.592], ["Rh", 2.033, 4.187, 18.02], ["Rh", 0.689, 8.579, 18.414], ["Rh", 2.033, 1.609, 18.947], ["Rh", 0.689, 6.081, 19.307], ["Rh", 2.033, 10.475, 19.809], ["Rh", 0.689, 3.524, 20.246], ["Rh", 2.033, 7.957, 20.672], ["Rh", 0.689, 0.973, 21.16], ["Rh", 2.033, 5.426, 21.562], ["Rh", 0.689, 9.841, 22.043], ["Rh", 2.033, 2.88, 22.479], ["Rh", 0.689, 7.313, 22.919], ["Rh", 2.033, 0.34, 23.385], ["Rh", 0.689, 4.776, 23.809], ["Rh", 2.033, 9.205, 24.272]], "upper_crystal": {"fills_the_heights_above_A": 24.492, "vectors_A": [[2.6874, 0.0, 0.0], [0.0, 11.4019, 0.0], [-1.3437, 4.4341, 0.4479]], "atoms_A": [["Rh", 0.689, 8.571, 18.445]]}}, "run_times": ["r²SCAN relaxation between two leads, in our DFT code (86 atoms): 10 s on one H200.", "r²SCAN relaxation of a bicrystal and its third vector, in our DFT code, 2 runs (216 atoms): 97 to 394 s each on 32 vCPUs (AMD EPYC).", "r²SCAN relaxation between two leads, in our DFT code, in which at least one calculation stopped for want of memory: 884 s on 32 vCPUs (AMD EPYC).", "r²SCAN relaxation between two leads, in our DFT code (344 atoms): 61 s on one H100.", "r²SCAN transmission in our DFT code (480 atoms): 1,281 s on one H100.", "PBEsol transmission in our DFT code (480 atoms): 1,238 s on one H100.", "LAK transmission in our DFT code (480 atoms): 3,594 s on one H100.", "r²SCAN transmission in our DFT code, 2 runs (119 to 120 atoms): 892 to 1,034 s each on 32 vCPUs (AMD EPYC, AMD EPYC 9755).", "PBEsol transmission in our DFT code, 2 runs (119 to 120 atoms): 814 to 1,165 s each on 32 vCPUs (AMD EPYC, Intel Xeon).", "LAK transmission in our DFT code, 2 runs (119 to 120 atoms): 1,065 to 1,144 s each on 32 vCPUs (AMD EPYC, AMD EPYC 9755).", "r²SCAN relaxation of a bicrystal and its third vector, in our DFT code, 2 runs (54 atoms): 46 to 200 s each on 16 vCPUs (AMD EPYC 9755, Intel Xeon).", "r²SCAN relaxation between two leads, in our DFT code (85 atoms): 445 s on 32 vCPUs (Intel Xeon)."]}